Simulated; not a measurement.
{"formula": "Sr2InOsO6", "space_group": "P2_1/c", "property": "lattice thermal conductivity", "of": {"temperature_K": 600}, "method": {"name": "the phonons' Boltzmann equation with three-phonon, four-phonon and isotope scattering but none by spins, and wave-like tunnelling between branches, on forces from r²SCAN", "program": "The DFT code, phono3py 4.13 and FourPhonon 1.3, with our own scripts for the force constants", "known_error": "In our test of r²SCAN near 300 K on 7 crystals with such strongly damped phonons, it was typically a factor of 1.4 from the measured value, and mostly too low. None of those was a metal or a magnet, or held hydrogen."}, "notes": ["The crystal is taken as perfectly ordered, and any mixing of its elements on one kind of site, as in a solid solution, would usually lower the conductivity, and greatly if their masses differ widely.", "The conductivity is a mean over directions, for the perfect lattice as it is at 0 K, whether or not that survives to this temperature.", "The force constants were fitted to the forces in 36 randomly displaced supercells, with Born charges found by perturbation theory with PBEsol+U, on the crystal as relaxed in that, with a U of 2.5 eV on Os.", "The strongest bonds set the cubic forces' share, which says little of a loosely held atom.", "The carriers' medians are weighted by the heat that each mode carries, and that of the free path needn't be the product of the other two. These medians follow whichever modes still carry the heat, so more scattering can raise them.", "Branches are counted from the lowest at each wavevector.", "The phonons' mesh has 405 wavevectors, and a listed mode's share of the heat is that of all its equivalent wavevectors together. The modes nearest Γ also stand for the longer waves that the mesh misses, so their shares, and those of the lowest frequencies, depend on the mesh. The four-phonon rates are sampled at random, so the lifetime and share of a mode that is scattered mostly that way can be far off.", "Tunnelling between branches is in the conductivity, and is left out of the shares of the heat and of the medians.", "The heat capacity and the diffusivity too are the vibrations' alone.", "Wavevectors q are in the reciprocal axes of the conventional cell.", "The values leave out spin–orbit coupling.", "The remaining notes are on the crystal's structure and ground state.", "With spin–orbit coupling a gap in r²SCAN is usually too narrow, so it needn't be nearer the real one than the gap without.", "The magnetic orders were compared without spin–orbit coupling, which is strong on Os, and can change which is lowest.", "r²SCAN can choose the wrong magnetic order, or give one to a crystal that really has none."], "caution": "Some of these results are doubtful; see the notes after them.", "structure": {"cell": {"a": 5.701, "b": 5.718, "c": 9.858, "beta": 125.16}, "sites": [["Sr", "4e", 0.2566, 0.0318, 0.7502], ["In", "2a", 0, 0, 0], ["Os", "2d", 0.5, 0, 0.5], ["O", "4e", 0.1914, 0.0145, 0.2614], ["O", "4e", 0.263, 0.7049, 0.0361], ["O", "4e", 0.3348, 0.226, 0.0376]], "relaxed_in": "r²SCAN", "starting_structure": "a calculated one from the Materials Project"}, "values": {"conductivity_W_per_m_K": 2.3, "conductivity_by_axis_W_per_m_K": {"a": 2.3, "b": 2.2, "c": 2.3}, "isotopically_pure_conductivity_W_per_m_K": 2.3, "conductivity_in_100_nm_grains_W_per_m_K": 2.0, "conductivity_by_axis_within_one_100_nm_grain_W_per_m_K": {"a": 2.0, "b": 1.9, "c": 2.0}, "frequency_below_which_heat_is_carried_in_100_nm_grains_cm-1": {"50%": 69, "90%": 533}, "percent_of_heat_by_the_lowest_three_branches_in_100_nm_grains": 60, "lattice_thermal_diffusivity_mm2_per_s": 0.77, "isochoric_heat_capacity_MJ_per_m3_K": 2.97, "heat_carriers": {"median_free_path_nm": 11, "median_speed_km_per_s": 2.9, "median_lifetime_ps": 3.5, "percent_of_heat_capacity_that_carries_half_the_heat": 0.65}, "frequency_below_which_heat_is_carried_cm-1": {"50%": 61, "90%": 372}, "percent_of_heat_by_frequency_cm-1": {"0 to 100": 71, "100 to 200": 15, "200 to 300": 2, "300 to 400": 2, "400 to 500": 1, "500 to 600": 7, "over 600": 2}, "percent_of_heat_by_branch": {"1": 21, "2": 19, "3": 26, "4": 2, "5": 3, "6": 1, "7 to 60": 28}, "modes_that_carry_the_most_heat": [{"branch": 3, "at": "q = (0, 1/9, 0)", "equivalent_wavevectors": 2, "frequency_cm-1": 37, "speed_km_per_s": 5.6, "lifetime_ps": 16, "percent_of_heat": 3.9}, {"branch": 3, "at": "q = (1/9, 0, 0)", "equivalent_wavevectors": 2, "frequency_cm-1": 47, "speed_km_per_s": 5.7, "lifetime_ps": 12, "percent_of_heat": 3.6}, {"branch": 3, "at": "q = (1/9, 0, −1/5)", "equivalent_wavevectors": 2, "frequency_cm-1": 44, "speed_km_per_s": 5.7, "lifetime_ps": 12, "percent_of_heat": 3.5}, {"branch": 3, "at": "q = (0, 1/9, 1/5)", "equivalent_wavevectors": 4, "frequency_cm-1": 62, "speed_km_per_s": 5.6, "lifetime_ps": 6.8, "percent_of_heat": 3.2}, {"branch": 3, "at": "q = (1/9, 1/9, −1/5)", "equivalent_wavevectors": 4, "frequency_cm-1": 58, "speed_km_per_s": 5.6, "lifetime_ps": 5.5, "percent_of_heat": 2.5}, {"branch": 3, "at": "q = (1/9, 1/9, 0)", "equivalent_wavevectors": 4, "frequency_cm-1": 61, "speed_km_per_s": 5.6, "lifetime_ps": 5.0, "percent_of_heat": 2.3}, {"branch": 3, "at": "q = (0, 0, 1/5)", "equivalent_wavevectors": 2, "frequency_cm-1": 50, "speed_km_per_s": 5.9, "lifetime_ps": 6.5, "percent_of_heat": 2.0}, {"branch": 1, "at": "q = (1/9, 1/9, −1/5)", "equivalent_wavevectors": 4, "frequency_cm-1": 28, "speed_km_per_s": 2.8, "lifetime_ps": 16, "percent_of_heat": 1.7}], "heat_capacity_weighted_anharmonic_linewidth_percent_of_frequency": 6.4, "cubic_forces_at_classical_thermal_displacements_percent_of_harmonic": 22, "four_phonon_percent_of_heat_carrying_phonons_scattering": 16, "tunnelling_percent_of_conductivity": 27}, "ground_state": {"method": "r²SCAN", "program": "dft", "energy_above_hull_meV_per_atom": 0, "magnetic_order": "antiferromagnetic"}, "notes_on_the_results": {"notes": ["The forces are those of the antiferromagnetic state that was calculated, at 0 K. Its spins then have less symmetry than the crystal, so the fit averages the force constants over their domains, and misses the harmonic forces by 0.3%. Heat that the spins carry is left out, and so is their scattering of phonons. That scattering would lower the lattice's part, above all where the spins are disordered. In our test at 300 K, MnF₂, MnO and MnTe, and NiO and Fe₂O₃ with a U, came out at 0.7 to 1.4 times their measured conductivities, but Cr₂O₃ at 3.4 times.", "The conductivity would be 16% higher without four-phonon scattering, and 1% lower in the relaxation-time approximation.", "Our own correction for the longest sound waves, which phono3py's mesh samples poorly, gives 11% of the conductivity.", "The grains' walls are taken to scatter every phonon. The conductivity in grains includes 0.61 W/(m K) of tunnelling, which was calculated again with the walls' scattering added to the modes' widths. The values by axis within one grain include tunnelling.", "Tunnelling isn't calculated again for the mean values without four-phonon scattering and with one isotope of each element, but is held at 0.61 W/(m K).", "By the fitted force constants, the lowest optical mode at Γ is 90 cm⁻¹, with 49% of its kinetic energy on Sr, 26% on Os, 13% on In and 12% on O; and the lowest mode of the waves that double the cell, at q = (0, 0, 1/2), is 60 cm⁻¹, moving the atoms mostly along a, with 34% of its kinetic energy on Sr, 30% on Os, 20% on In and 16% on O. A mode can be low because its atoms are heavy, so these shares needn't show which atom is held most loosely.", "At 600 K its phonons are strongly damped. Heat then also shifts their frequencies, which is left out, and can change the value by a third or more.", "A separate calculation of its harmonic spectrum, by frozen waves, found no imaginary mode at its own wavevectors.", "The remaining notes are on the crystal's structure and ground state.", "Learned potentials relaxed some other structures of this formula and put them higher, and DFT didn't calculate them, so one may still be lower.", "The ground state's band edges weren't searched for again with spin–orbit coupling, so its gap with that may be too wide.", "Without a U, the gap in r²SCAN of a compound with moments on an open d shell can be several times too narrow."]}, "run_times": {"this_property": ["Drawing of randomly displaced supercells: 3 s on 4 vCPUs (AMD EPYC).", "r²SCAN single point, 40 runs (spin-polarised): from 23 s (160 atoms, 2 k-points) to 3.6 min (200 atoms, 2×2×2 k-mesh) on 16 vCPUs (AMD EPYC), summing to 50 min.", "PBEsol+U single point, 2 runs (40 atoms, spin-polarised): 17 s (16 k-points) and 40 s (90 k-points) on 16 vCPUs (AMD EPYC).", "PBEsol+U relaxation (40 atoms, 16 k-points, spin-polarised, 5 steps): 26 s on 16 vCPUs (AMD EPYC).", "PBEsol+U single point with band energies, 2 runs (40 atoms, 90 k-points, spin-polarised): 36 s (bands at 14 k-points) and 79 s (bands at 79 k-points) on 16 vCPUs (AMD EPYC).", "PBEsol+U DFPT permittivity and Born charges with their ground state (40 atoms, 48 k-points, further k-points of its own for the field's response, spin-polarised): 3.2 min on 16 vCPUs (AMD EPYC).", "phono3py and FourPhonon, phonon Boltzmann transport with three-phonon scattering and randomly sampled four-phonon processes, after a fit of force constants to given forces (20 atoms, 405 three-phonon q-points): 18 min on 16 vCPUs (AMD EPYC).", "Together these used 20 vCPU-hours."]}}